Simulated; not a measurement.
{"formula": "Ca6Ag5Au", "space_group": "Cmmm", "property": "relaxed structure and formation energy", "method": {"name": "r²SCAN", "program": "dft", "known_error": "On alloys and other crystals with few anions or none in our tests, it missed measured formation enthalpies by 0.05 eV per atom and volumes by 1.5% on average. Its competing phases and elements may have used any of our builds. Put on one zero, their energies agreed within 0.13 meV per atom in nine of ten, but about one magnetic run in fifty ended in another state."}, "notes": ["A learned potential took the relaxation's first steps, and DFT finished it. No distortion of lower symmetry was looked for, except any that an order of spins or orbitals brings, so the crystal may be unstable against one.", "The values with spin–orbit coupling rest on a further run, with no atom moved. All the others leave it out.", "The hull is built from a list of measured and predicted phases of these elements, in the same method. Most of those were relaxed by a learned potential and then loosely by DFT, which in a few left the potential's cell as it was.", "In our tests the cohesive energies of 22 transition metals missed by 0.4 eV per atom on average, and a compound carries its elements' errors in proportion.", "The states at the Fermi level are averaged over about 0.1 eV.", "A label such as Ca1 counts that element's sites, in the structure's order.", "The formation energy is relative to fcc Ca, fcc Ag and fcc Au.", "Our list of phases has no other structure of this formula, so none was compared."], "structure": {"cell": {"a": 5.199, "b": 15.61, "c": 7.307}, "sites": [["Ca", "4k", 0, 0, 0.2558], ["Ca", "8n", 0, 0.3362, 0.2522], ["Ag", "2b", 0.5, 0, 0], ["Ag", "4i", 0, 0.1672, 0], ["Ag", "4j", 0, 0.1718, 0.5], ["Au", "2c", 0.5, 0, 0.5]], "relaxed_in": "r²SCAN", "before_relaxation": {"source": "a calculated one from the Alexandria database", "space_group": "Cmmm", "cell": {"a": 5.209, "b": 15.594, "c": 7.478}, "sites": [["Ca", "4k", 0, 0, 0.2559], ["Ca", "8n", 0, 0.3359, 0.2522], ["Ag", "2b", 0.5, 0, 0], ["Ag", "4i", 0, 0.167, 0], ["Ag", "4j", 0, 0.1717, 0.5], ["Au", "2c", 0.5, 0, 0.5]]}}, "values": {"formation_energy_eV_per_atom": -0.37, "energy_above_hull_meV_per_atom": 28, "cohesive_energy_eV_per_atom": 2.89, "band_gap_eV": 0.0, "states_at_fermi_level_per_eV_per_atom": 0.8, "unenhanced_sommerfeld_coefficient_mJ_per_K2_per_mol_of_atoms": 1.88, "density_g_per_cm3": 5.47, "volume_Å3_per_atom": 24.71, "magnetic_order": "none", "formation_energy_with_spin_orbit_eV_per_atom": -0.372, "band_gap_with_spin_orbit_eV": 0.0, "states_at_fermi_level_with_spin_orbit_per_eV_per_atom": 0.77, "dimensions_of_bonding": 3, "is_polar": false, "nearest_neighbours_Å": {"Ca–Au": 3.13, "Ca–Ag": 3.14}, "neighbours": {"Ca1": "2 Au at 3.15 Å, 6 Ag (2 at 3.20, 2 at 3.21 and 2 at 3.22 Å) and 6 Ca (1 at 3.57, 4 at 3.65 and 1 at 3.74 Å)", "Ca2": "1 Au at 3.13 Å, 7 Ag at 3.14 to 3.22 Å and 6 Ca at 3.62 to 3.74 Å", "Ag1": "8 Ca (4 at 3.15 and 4 at 3.20 Å), 2 Au at 3.65 Å and 4 Ag at 3.68 Å", "Ag2": "8 Ca (4 at 3.19, 2 at 3.21 and 2 at 3.22 Å) and 6 Ag (2 at 3.65, 2 at 3.67 and 2 at 3.68 Å)", "Ag3": "8 Ca (2 at 3.14, 4 at 3.17 and 2 at 3.22 Å) and 4 Ag (2 at 3.57 and 2 at 3.65 Å)", "Au": "8 Ca (4 at 3.13 and 4 at 3.15 Å) and 6 Ag (2 at 3.65 and 4 at 3.73 Å)"}, "lowest_mixture_of_other_formulas": [{"formula": "Ca4Ag3Au", "space_group": "Pmm2", "share_of_atoms": 0.667, "formation_energy_eV_per_atom": -0.444, "structure_is_from": "OQMD"}, {"formula": "CaAg", "space_group": "Cmcm", "share_of_atoms": 0.333, "formation_energy_eV_per_atom": -0.306, "structure_is_from": "the Materials Project"}], "energy_above_that_mixture_meV_per_atom": 28}, "notes_on_the_results": {"notes": ["The relaxed crystal is itself among the listed phases, one from Alexandria.", "No lower state came from starting with parallel or opposed spins."]}, "run_times": {"relaxation_and_ground_state": ["The learned potential PET-MAD, first guess at the structure, which DFT may not use (12 atoms): 16 s on 4 vCPUs (Intel Xeon).", "r²SCAN single point, 9 runs (12 atoms): from 15 s (120 k-points, light settings) to 43 s (120 k-points, spin-polarised, light settings) on 4 vCPUs (AMD EPYC), summing to 4.5 min.", "r²SCAN single point, 4 runs: from 12 s (12 atoms, 320 k-points) to 22 s (24 atoms, 80 k-points, spin-polarised, light settings) on 16 vCPUs (AMD EPYC), summing to 74 s.", "r²SCAN relaxation, 2 runs (12 atoms, 4 steps): 13 s (144 k-points) and 22 s (320 k-points) on 16 vCPUs (AMD EPYC).", "r²SCAN single point with band energies (12 atoms, 144 k-points, bands at 134 k-points): 21 s on 16 vCPUs (AMD EPYC).", "r²SCAN single point with density of states (12 atoms, 72 k-points, 576-point k-mesh for the density of states): 18 s on 16 vCPUs (AMD EPYC).", "r²SCAN+SOC single point with density of states (12 atoms, 72 k-points, 576-point k-mesh for the density of states): 54 s on 16 vCPUs (AMD EPYC).", "Together these used 73 vCPU-minutes."]}}